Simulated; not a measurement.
{"material": "amorphous SiO₂/largely crystalline HfO₂ with an oxide layer of 50% Ca and 50% Dy", "family": "dipole layers between amorphous silica and largely crystalline hafnia", "design": {"dopant": "Ca", "codopant": "Dy", "share": 50}, "added_cations_1e14_per_cm2": {"Ca": 3.63, "Dy": 3.63}, "method": "Learned potentials made this structure. NEP89 quenched the two films, and PET-MAD relaxed them, and then, with every mass set to 25 u, melted the middle of the stack at 5000 K, held it at 3200 K for 4.5 ps, cooled it to 1400 K in 9 ps and then to 100 K, and relaxed it. r²SCAN in our DFT code at 500 eV (PAW, Γ point, dipole correction) then relaxed it for up to 12 steps, towards 0.12 eV/Å. Atoms tagged 0 stayed where the potentials put them, and those tagged 2 moved as one body. The undoped stacks' and crystalline oxides' values were calculated beforehand in our DFT code, with the same PAW files. A threshold shift is the vacuum step of a blank, which is the same stack with a layer of HfO₂, less this stack's. The learned potential is poor for open 4f shells, so it melted Y in place of Dy, and only the DFT relaxation tells the two apart. There Dy is trivalent, with its 4f electrons held in the core, so their levels are left out of the gap.", "check_against_measurements": "This method missed its check: for six elements, differences between mean shifts were 0.32 V off, where 0.25 was allowed and predicting no change gives 0.44. That supports a large change's direction, and not its size. The other quantities are unchecked. No measured shift was compared for Ca. Measured with Dy alone, in other stacks: about −0.25 V from a 1 nm cap, of which an unknown share reached the interface (Van Elshocht et al., Journal of Vacuum Science and Technology B 27, 209, 2009).", "limits": "There is no silicon channel, gate metal or fixed charge, and the layer was put at the interface by hand. The potentials have no explicit long-range electrostatics. PET-MAD's energies favour large dipoles more than r²SCAN's do, so it probably exaggerates differences between layers. The slab's free faces can set its gap. The melt's height is fixed by an assumed volume for each oxide, which the added thickness mostly repeats.", "note": "This is one small glass. Its step scatters from glass to glass by 0.6 to 1.2 V, depending on the layer, so only the mean of many is a prediction. A state's shares are as our DFT code divides it among the atoms, and another division would give other shares.", "caution": "Some of these results are doubtful; see the notes after them.", "zero_of_the_shifts": "The blank only adds HfO₂ to HfO₂, which should shift nothing, yet its vacuum step lies 0.26 ± 0.05 V from that of the stack with no layer, for an unknown cause. So the zero of these shifts is unsure by about that much, and those from the blank were mostly more negative than the measured ones.", "threshold_shift_of_all_cells_V": {"mean": -0.68, "standard_error": 0.082, "cells": 128, "mean_from_the_stack_with_no_layer": -0.415}, "r2SCAN": {"vacuum_step_hafnia_less_silica_eV": -0.751, "slab_gap_eV": 3.849, "highest_filled_state_shares": {"O": 0.93, "Si": 0.01, "Hf": 0.02, "Ca": 0.04, "Dy": 0.0}, "lowest_empty_state_shares": {"O": 0.4, "Si": 0.0, "Hf": 0.6, "Ca": 0.0, "Dy": 0.0}, "threshold_shift_V": -0.644, "largest_force_left_eV_per_angstrom": 0.5, "dopants": {"Ca": {"effective_coordination_number": 4.9, "oxygen_bond_angstrom": 2.336, "share_of_its_oxygens_on_Si": 0.38, "share_of_its_oxygens_on_Hf": 0.62}, "Dy": {"effective_coordination_number": 4.71, "oxygen_bond_angstrom": 2.233, "share_of_its_oxygens_on_Si": 0.56, "share_of_its_oxygens_on_Hf": 0.44}}, "Si_O_Si_bridges": 43, "oxygens_on_one_Si": 10, "O_O_bonds": 0}, "structure_from_the_learned_potentials": {"cell_angstrom": [10.5, 10.5, 29.0], "elements": "O O Si O Si O O O O O Si Si O O O O O O O Si O O Si O O O O O Si O O O O Si O Si O Si O O Si O O O Si O O O Si O Si Si Si Si Si O O O O O O O O O Si Si Si Si O Si O Si O O O Hf O O O O O O O Hf Hf O O O O O Hf Hf O O O O O O Hf Hf O O Hf O Hf O O Hf Hf O Hf Hf O O Hf O Hf O O Hf O O O O O O Hf O Hf O O Hf O O O Hf O Hf Hf O O Hf Hf O O Ca O Dy Ca Ca O Dy Ca O Dy O O O O Dy O O", "tags": "111011001000011111000100110010101011101010011011010000000011000001111111212212121112222111212211112111111221122112221222212122221122111211222112111111111111111111", "positions_angstrom": [[9.591, 3.599, 11.83], [10.127, 4.279, 9.405], [1.344, 0.72, 9.403], [2.556, 7.418, 8.786], [10.17, 2.683, 13.019], [9.846, 7.891, 12.804], [2.048, 0.667, 7.959], [3.734, 3.728, 6.025], [1.41, 9.669, 9.888], [0.396, 8.59, 7.741], [4.088, 7.032, 8.436], [5.14, 9.681, 6.907], [4.251, 5.845, 7.348], [0.99, 1.783, 12.633], [5.122, 9.398, 12.741], [8.098, 1.673, 10.912], [0.262, 7.452, 10.148], [0.936, 5.932, 12.097], [7.866, 5.01, 7.636], [4.957, 4.532, 6.71], [5.914, 10.472, 8.108], [8.368, 10.381, 9.112], [1.022, 4.642, 8.599], [4.654, 8.32, 7.646], [7.681, 9.985, 12.362], [6.404, 9.046, 10.333], [7.579, 8.41, 7.937], [7.849, 2.363, 8.376], [7.706, 1.082, 12.375], [9.134, 9.117, 5.865], [8.958, 1.6, 13.376], [1.551, 3.405, 7.687], [7.474, 4.278, 10.052], [1.189, 8.236, 9.09], [6.759, 7.416, 12.445], [10.224, 6.953, 11.608], [3.475, 6.163, 12.003], [7.139, 3.821, 8.456], [8.379, 4.553, 15.353], [9.204, 5.132, 5.493], [9.934, 4.278, 15.716], [6.347, 9.361, 5.831], [3.873, 10.435, 6.234], [2.079, 5.091, 9.74], [6.444, 8.937, 11.992], [7.524, 7.031, 5.75], [2.391, 3.841, 11.919], [10.351, 1.419, 9.398], [2.306, 0.413, 6.375], [2.307, 1.566, 10.428], [7.704, 5.474, 6.088], [7.001, 9.549, 8.931], [0.225, 5.644, 5.881], [2.143, 3.384, 6.145], [7.676, 8.526, 6.312], [5.615, 3.677, 7.927], [6.231, 4.824, 5.681], [2.024, 1.841, 5.642], [4.955, 6.557, 9.681], [0.03, 3.46, 14.368], [0.423, 7.21, 5.425], [0.58, 5.734, 7.475], [1.295, 9.807, 5.71], [1.266, 4.502, 5.316], [0.193, 8.676, 6.15], [2.269, 5.351, 11.353], [9.049, 4.518, 10.596], [8.707, 1.395, 9.422], [8.951, 6.005, 11.175], [5.061, 2.61, 13.438], [3.71, 1.826, 12.726], [2.368, 2.262, 11.884], [9.164, 6.889, 21.849], [0.564, 0.683, 16.134], [7.414, 9.642, 23.622], [5.666, 8.353, 23.243], [3.934, 0.099, 20.039], [2.168, 4.37, 21.659], [2.026, 5.554, 18.024], [3.918, 1.959, 23.681], [7.219, 2.287, 16.555], [10.408, 8.292, 16.468], [9.156, 5.858, 18.068], [9.17, 3.111, 23.247], [0.415, 0.526, 22.148], [5.672, 4.361, 21.662], [0.42, 1.96, 23.676], [3.795, 8.072, 19.694], [9.059, 0.662, 18.074], [7.668, 3.126, 19.483], [9.164, 8.354, 23.241], [9.2, 9.695, 19.542], [3.911, 9.644, 23.617], [7.415, 7.202, 23.669], [2.33, 2.732, 18.215], [0.32, 5.65, 15.853], [3.949, 5.158, 19.782], [7.702, 8.395, 19.148], [7.416, 5.77, 22.143], [7.039, 1.521, 18.385], [5.755, 10.496, 17.868], [0.455, 0.355, 19.984], [5.488, 9.324, 19.509], [7.345, 0.265, 20.067], [2.221, 9.333, 19.543], [3.913, 7.204, 23.669], [3.916, 4.399, 23.614], [1.988, 4.224, 19.498], [0.646, 1.601, 18.107], [0.411, 9.645, 23.613], [3.914, 5.773, 22.143], [7.292, 6.807, 17.98], [5.496, 7.875, 17.939], [7.42, 1.957, 23.684], [3.916, 0.526, 22.155], [0.417, 4.4, 23.61], [3.846, 6.606, 17.871], [5.67, 9.612, 21.664], [2.166, 6.892, 21.845], [5.67, 3.108, 23.249], [2.168, 1.64, 21.86], [5.29, 2.571, 18.661], [5.665, 6.886, 21.852], [0.268, 8.348, 19.248], [2.163, 9.616, 21.659], [9.168, 4.365, 21.659], [2.169, 3.111, 23.245], [5.669, 1.636, 21.867], [1.749, 9.486, 16.154], [0.429, 5.581, 20.031], [9.166, 1.64, 21.863], [7.417, 0.523, 22.156], [7.374, 5.621, 20.004], [7.967, 9.827, 15.28], [3.612, 10.179, 15.665], [2.165, 8.356, 23.238], [2.117, 0.098, 18.012], [5.811, 4.218, 19.563], [0.415, 5.775, 22.137], [7.42, 4.398, 23.617], [9.16, 9.615, 21.662], [9.213, 4.436, 19.56], [0.446, 6.855, 17.751], [0.416, 7.204, 23.664], [1.877, 8.516, 14.435], [2.316, 6.36, 14.424], [6.346, 1.686, 12.979], [6.311, 4.22, 15.743], [5.814, 9.127, 15.885], [3.946, 1.413, 17.152], [10.076, 3.161, 16.92], [8.965, 7.992, 14.807], [3.235, 9.985, 13.412], [5.925, 5.213, 17.777], [8.939, 1.132, 15.725], [7.355, 7.178, 16.072], [0.198, 3.074, 19.553], [2.321, 8.03, 17.574], [5.435, 4.122, 12.998], [5.636, 5.843, 11.545], [4.864, 2.641, 15.042], [4.003, 6.223, 15.986]]}, "structure_after_r2SCAN": {"cell_angstrom": [10.5, 10.5, 29.0], "elements": "O O Si O Si O O O O O Si Si O O O O O O O Si O O Si O O O O O Si O O O O Si O Si O Si O O Si O O O Si O O O Si O Si Si Si Si Si O O O O O O O O O Si Si Si Si O Si O Si O O O Hf O O O O O O O Hf Hf O O O O O Hf Hf O O O O O O Hf Hf O O Hf O Hf O O Hf Hf O Hf Hf O O Hf O Hf O O Hf O O O O O O Hf O Hf O O Hf O O O Hf O Hf Hf O O Hf Hf O O Ca O Dy Ca Ca O Dy Ca O Dy O O O O Dy O O", "tags": "111011001000011111000100110010101011101010011011010000000011000001111111212212121112222111212211112111111221122112221222212122221122111211222112111111111111111111", "positions_angstrom": [[9.634, 3.567, 11.801], [10.132, 4.255, 9.387], [1.323, 0.713, 9.379], [2.556, 7.418, 8.786], [10.186, 2.621, 12.988], [9.696, 7.947, 12.608], [2.048, 0.667, 7.959], [3.734, 3.728, 6.025], [1.422, 9.666, 9.906], [0.396, 8.59, 7.741], [4.088, 7.032, 8.436], [5.14, 9.681, 6.907], [4.251, 5.845, 7.348], [0.979, 1.702, 12.541], [5.104, 9.304, 12.733], [8.075, 1.745, 10.828], [0.189, 7.428, 10.031], [0.922, 6.013, 11.992], [7.866, 5.01, 7.636], [4.957, 4.532, 6.71], [5.914, 10.472, 8.108], [8.364, 10.369, 9.128], [1.022, 4.642, 8.599], [4.654, 8.32, 7.646], [7.649, 10.047, 12.244], [6.375, 9.021, 10.314], [7.579, 8.41, 7.937], [7.849, 2.363, 8.376], [7.672, 1.136, 12.255], [9.134, 9.117, 5.865], [8.928, 1.577, 13.263], [1.551, 3.405, 7.687], [7.469, 4.26, 10.04], [1.189, 8.236, 9.09], [6.845, 7.433, 12.449], [10.162, 6.971, 11.494], [3.481, 6.14, 11.933], [7.139, 3.821, 8.456], [8.327, 4.532, 14.593], [9.204, 5.132, 5.493], [9.752, 4.369, 15.329], [6.347, 9.361, 5.831], [3.873, 10.435, 6.234], [2.108, 5.077, 9.705], [6.461, 8.938, 11.976], [7.524, 7.031, 5.75], [2.252, 3.867, 11.947], [10.338, 1.395, 9.342], [2.306, 0.413, 6.375], [2.269, 1.631, 10.331], [7.704, 5.474, 6.088], [7.001, 9.549, 8.931], [0.225, 5.644, 5.881], [2.143, 3.384, 6.145], [7.676, 8.526, 6.312], [5.615, 3.677, 7.927], [6.231, 4.824, 5.681], [2.024, 1.841, 5.642], [4.976, 6.57, 9.663], [0.156, 3.428, 14.284], [0.423, 7.21, 5.425], [0.58, 5.734, 7.475], [1.295, 9.807, 5.71], [1.266, 4.502, 5.316], [0.193, 8.676, 6.15], [2.253, 5.356, 11.308], [9.054, 4.465, 10.583], [8.706, 1.389, 9.379], [8.927, 5.958, 11.125], [4.992, 2.594, 13.261], [3.721, 1.828, 12.466], [2.311, 2.294, 11.797], [8.902, 6.868, 21.203], [0.22, 0.755, 15.605], [7.152, 9.62, 22.976], [5.405, 8.331, 22.597], [3.676, 0.114, 19.395], [1.906, 4.348, 21.013], [1.837, 5.593, 17.352], [3.656, 1.938, 23.035], [7.192, 2.183, 15.929], [10.065, 8.392, 16.03], [8.882, 5.988, 17.499], [8.908, 3.089, 22.601], [0.154, 0.504, 21.502], [5.41, 4.339, 21.016], [0.158, 1.938, 23.03], [3.562, 8.077, 19.056], [8.815, 0.633, 17.535], [7.402, 3.152, 18.815], [8.903, 8.332, 22.595], [8.949, 9.654, 18.949], [3.649, 9.622, 22.971], [7.153, 7.18, 23.023], [2.048, 2.776, 17.564], [-0.015, 5.846, 15.338], [3.666, 5.167, 19.241], [7.454, 8.387, 18.597], [7.154, 5.748, 21.496], [6.767, 1.533, 17.744], [5.5, 10.512, 17.208], [0.21, 0.352, 19.362], [5.285, 9.392, 18.862], [7.053, 0.266, 19.424], [1.99, 9.366, 18.921], [3.651, 7.182, 23.022], [3.654, 4.377, 22.968], [1.761, 4.248, 18.858], [0.391, 1.61, 17.601], [0.15, 9.623, 22.967], [3.652, 5.751, 21.496], [6.962, 6.737, 17.537], [5.305, 7.923, 17.384], [7.158, 1.936, 23.038], [3.655, 0.504, 21.509], [0.156, 4.378, 22.964], [3.622, 6.694, 17.364], [5.408, 9.59, 21.018], [1.905, 6.87, 21.199], [5.408, 3.086, 22.603], [1.907, 1.618, 21.214], [5.027, 2.547, 18.042], [5.404, 6.864, 21.206], [0.035, 8.351, 18.78], [1.902, 9.594, 21.013], [8.906, 4.343, 21.013], [1.907, 3.09, 22.599], [5.407, 1.615, 21.221], [1.43, 9.551, 15.581], [0.189, 5.59, 19.317], [8.905, 1.618, 21.217], [7.156, 0.501, 21.51], [7.081, 5.598, 19.339], [7.511, 9.259, 14.935], [3.257, 10.253, 15.045], [1.903, 8.334, 22.592], [1.85, 0.161, 17.411], [5.522, 4.177, 18.96], [0.153, 5.753, 21.491], [7.159, 4.376, 22.971], [8.898, 9.593, 21.016], [9.045, 4.336, 18.783], [0.215, 6.92, 17.298], [0.154, 7.182, 23.018], [1.614, 8.552, 13.896], [2.068, 6.431, 14.144], [6.294, 1.675, 12.857], [6.288, 4.352, 15.239], [5.267, 8.787, 15.167], [3.682, 1.452, 16.528], [9.76, 3.599, 16.802], [8.642, 7.486, 14.463], [3.021, 9.872, 12.848], [5.459, 5.24, 17.248], [8.553, 0.524, 15.312], [6.936, 6.569, 15.551], [0.028, 3.03, 19.118], [2.019, 8.119, 17.035], [5.464, 4.1, 12.834], [5.653, 5.886, 11.519], [4.664, 2.72, 14.813], [3.839, 6.743, 15.426]]}, "notes_on_the_results": {"known_limit": "Where our DFT code holds a lanthanide's 4f shell in the core, it uses pslibrary's PAW files with an added f projector. That projector was set by agreement with VASP, so a repeat in VASP isn't wholly independent. "}, "run_times": ["melt and quench of 2 cells with the learned potential PET-MAD, 64 runs (162 atoms): 2,986 to 5,353 s each on 4 vCPUs (AMD EPYC, Intel Xeon).", "r²SCAN relaxation in our DFT code, 128 runs (162 atoms): 137 to 1,012 s each on 16 vCPUs (AMD EPYC, Intel Xeon).", "HSE06 single point in our DFT code, 4 runs (162 atoms): 480 to 729 s each on 16 vCPUs (AMD EPYC)."]}